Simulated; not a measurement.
{"formula": "Y3MgZn2", "space_group": "P4/mmm", "property": "Bader charges", "method": {"name": "r²SCAN, with Bader's analysis of the density", "program": "our DFT code", "known_error": "In our tests on over 100 crystals, our DFT code's and VASP's mean charges of an element differed by 0.01 e in the median, and by about 0.3 e at most, in perchlorates, where our DFT code's match a calculation with all the electrons."}, "notes": ["Sites are numbered by element in the order of the structure's list, and are given only where an element's atoms differ by 0.05 e or more.", "A Bader charge is not an oxidation state: in a salt it's usually smaller, and in an alloy it also counts how the atoms share the space.", "Our own script averages the atoms' charges, and gives any maximum of the density on a bond between two like atoms of a non-metal or metalloid to those atoms.", "Electrons between the atoms, as in an electride, count as an atom's unless the density has a maximum there."], "caution": "The crystal's structure or ground state is in some doubt; see the notes after the results.", "structure": {"cell": {"a": 3.597, "c": 11.271}, "sites": [["Y", "1a", 0, 0, 0], ["Y", "2g", 0, 0, 0.3093], ["Mg", "1d", 0.5, 0.5, 0.5], ["Zn", "2h", 0.5, 0.5, 0.1595]], "relaxed_in": "r²SCAN", "starting_structure": "a calculated one from the Alexandria database"}, "values": {"mean_charges_e": {"Y": 1.33, "Mg": -0.65, "Zn": -1.67}, "charges_of_unlike_sites_e": {"Y1": 1.47, "Y2": 1.26}, "mean_basin_volumes_Å3": {"Y": 19.5, "Mg": 28.7, "Zn": 29.4}}, "ground_state": {"method": "r²SCAN", "program": "our DFT code", "energy_above_hull_meV_per_atom": 1, "magnetic_order": "ferromagnetic", "kind_of_order_is_decided_in_this_method": false}, "notes_on_the_results": {"notes": ["The remaining notes are on the crystal's structure and ground state.", "The magnetic order is undecided, since the lowest states are too close to rank with confidence. DFT often gives a metal weak moments that the real one lacks, so this one's may not be real."]}, "run_times": {"this_property": ["Our DFT code, r²SCAN single point with Bader charges (6 atoms, 588 k-points, spin-polarised): 4.8 min on 4 vCPUs (AMD EPYC)."]}}